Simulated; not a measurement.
{"material": "amorphous Ti₀.₆Si₀.₄O₂ on AlGaAs₂", "family": "amorphous insulators on silicon, germanium and other cubic channels", "design": {"channel": "AlGaAs2", "host": "Ti", "guest": "Si", "share": 0.4, "nitrogen": 0}, "what": "one periodic stack of amorphous Ti₀.₆Si₀.₄O₂ and AlGaAs₂(001), with two interfaces", "formula": "Al24Ga24Ti27As40O102Si18", "method": "A stack is periodic, with two abrupt interfaces on AlGaAs₂(001), and has no native oxide, interlayer, hydrogen or fixed charge. Both of the channel's faces end in Al and Ga. The insulator has just enough extra anions to take the electrons of the faces' cut bonds. The channel is an unstrained, ordered cell of eight atoms, and not a random alloy. The insulator was melted and quenched between the faces by the learned potential PET-MAD, with every mass set to 25 u, under restraints that keep the channel whole, its back bonds free of anions, the anions apart and the film unpolarised. Then r²SCAN relaxed it for up to about eight steps at one k-point, with the channel's inner planes held, and lined up the two sides by the potentials at their atoms. The insulator's edges are medians over 6 cells of the glass alone, which PET-MAD quenched and r²SCAN relaxed. They are from PBE0 with 1/ε∞ of exact exchange, in one snapshot of PET-MAD's zero-point and 300 K vibrations. The channel's edges are HSE06's at r²SCAN's lattice, with the valence edge raised as spin–orbit coupling raises r²SCAN's. The code is our DFT code, but for the channel's lattice and spin–orbit shift and the glass's ε∞, which are VASP's.", "check_against_measurements": {"summary": "This method failed its check, against internal photoemission from one group on 12 channels and photoemission from seven groups on silicon. Between channels, a change in the insulator's conduction edge over the channel's valence edge was 0.68 eV off (root mean square), where 0.5 was allowed and predicting no change gives 0.70. A change of insulator was 0.69 eV off for electrons, against 0.64, and 0.87 for holes, against 0.92. Without silica, both were about twice as far off as predicting no change. Against internal photoemission, the conduction edges of insulators other than silica lay 0.5 eV too low on silicon, on average, and 0.5 eV too high on germanium. Barriers for holes were 0.7 eV too high on average, and Al₂O₃'s and HfO₂'s on silicon 0.9 to 2.3 eV too high. Nine of the alloy channels weren't compared, SiGe among them. The channel's gap, which the barrier for electrons subtracts, is unchecked, as are the density, the permittivity and the bonds.", "properties": {}}, "caveats": ["The potential feels no long-range field, and it sets where the ions near the interface end up, and so the interface's dipole. Melting eight pairs again in r²SCAN moved their mean barriers by up to 0.7 eV, and the standard errors leave that out.", "A stack has a gap if r²SCAN gives it over 0.3 eV at its one k-point. The others are averaged in, and the mean is unsound if they are the majority.", "By our own rule, a cell is partly crystallised if its cations' strongest Bragg peak is over half a perfect crystal's. Glassy ones have 0.15 to 0.4 of it, and some lie between.", "The hybrid's gaps of these glasses can miss those of real films by about 2 eV either way. Silica's is 9.9 eV against a measured 8.9 (Afanas'ev and Stesmans, 2000)."], "this_stack": {"electron_barrier_ev": 0.592, "hole_barrier_ev": 3.791, "r2scan_gap_at_one_k_point_ev": 1.05}, "mean_of_all_stacks": {"electron_barrier_ev": 0.273, "hole_barrier_ev": 4.11, "percent_with_a_gap": 90.0}, "partly_crystallised": false, "strongest_bragg_peak_of_the_cations": 0.297, "mean_atom_of_the_channel_faces": {"bonds_to_insulator_anions": 2.0, "bonds_to_insulator_cations": 0.25, "bonds_along_the_face": 0.0, "share_with_under_four_bonds": 0.062}, "largest_force_left_ev_angstrom": 0.086, "quench_ps": 13.8, "structure_from_learned_potential": {"lattice_angstrom": [[11.347, 0.0, 0.0], [0.0, 11.347, 0.0], [0.0, 0.0, 32.598]], "sites_fractional": [["Al", 0.0203, 0.9988, 0.4484], ["Ga", 0.2413, 0.2569, 0.4304], ["Al", 0.0399, 0.5143, 0.439], ["Ga", 0.2711, 0.7243, 0.4312], ["Al", 0.5386, 0.0284, 0.4362], ["Ga", 0.7552, 0.2403, 0.4099], ["Al", 0.5254, 0.4887, 0.443], ["Ga", 0.7378, 0.7057, 0.4309], ["As", 0.1129, 0.3719, 0.388], ["As", 0.3775, 0.1235, 0.3948], ["As", 0.1322, 0.8689, 0.398], ["As", 0.3982, 0.6082, 0.3887], ["As", 0.6237, 0.3849, 0.3835], ["As", 0.9, 0.1024, 0.3898], ["As", 0.6283, 0.8673, 0.3945], ["As", 0.8917, 0.615, 0.3913], ["Al", 0.9969, 0.2438, 0.3457], ["Ga", 0.2491, 0.9971, 0.3509], ["Al", 0.0047, 0.7547, 0.3496], ["Ga", 0.2531, 0.4997, 0.3478], ["Al", 0.4968, 0.2504, 0.3472], ["Ga", 0.7529, 0.9917, 0.3491], ["Al", 0.5024, 0.7504, 0.3479], ["Ga", 0.7572, 0.5047, 0.3457], ["As", 0.1246, 0.125, 0.3046], ["As", 0.3754, 0.375, 0.3046], ["As", 0.1246, 0.625, 0.3046], ["As", 0.3754, 0.875, 0.3046], ["As", 0.6246, 0.125, 0.3046], ["As", 0.8754, 0.375, 0.3046], ["As", 0.6246, 0.625, 0.3046], ["As", 0.8754, 0.875, 0.3046], ["Al", 0.0, 0.0, 0.2611], ["Ga", 0.25, 0.25, 0.2611], ["Al", 0.0, 0.5, 0.2611], ["Ga", 0.25, 0.75, 0.2611], ["Al", 0.5, 0.0, 0.2611], ["Ga", 0.75, 0.25, 0.2611], ["Al", 0.5, 0.5, 0.2611], ["Ga", 0.75, 0.75, 0.2611], ["As", 0.1246, 0.375, 0.2176], ["As", 0.3754, 0.125, 0.2176], ["As", 0.1246, 0.875, 0.2176], ["As", 0.3754, 0.625, 0.2176], ["As", 0.6246, 0.375, 0.2176], ["As", 0.8754, 0.125, 0.2176], ["As", 0.6246, 0.875, 0.2176], ["As", 0.8754, 0.625, 0.2176], ["Al", 0.0, 0.25, 0.174], ["Ga", 0.25, 0.0, 0.174], ["Al", 0.0, 0.75, 0.174], ["Ga", 0.25, 0.5, 0.174], ["Al", 0.5, 0.25, 0.174], ["Ga", 0.75, 0.0, 0.174], ["Al", 0.5, 0.75, 0.174], ["Ga", 0.75, 0.5, 0.174], ["As", 0.1246, 0.125, 0.1305], ["As", 0.3754, 0.375, 0.1305], ["As", 0.1246, 0.625, 0.1305], ["As", 0.3754, 0.875, 0.1305], ["As", 0.6246, 0.125, 0.1305], ["As", 0.8754, 0.375, 0.1305], ["As", 0.6246, 0.625, 0.1305], ["As", 0.8754, 0.875, 0.1305], ["Al", 0.9935, 0.0077, 0.0877], ["Ga", 0.2516, 0.2481, 0.0864], ["Al", 0.99, 0.5076, 0.0873], ["Ga", 0.2473, 0.7551, 0.0865], ["Al", 0.5019, 0.998, 0.0843], ["Ga", 0.7514, 0.251, 0.0847], ["Al", 0.4978, 0.5042, 0.0861], ["Ga", 0.7414, 0.7579, 0.0859], ["As", 0.1166, 0.3787, 0.0459], ["As", 0.3765, 0.123, 0.0402], ["As", 0.1154, 0.8819, 0.0473], ["As", 0.3797, 0.6406, 0.0422], ["As", 0.6267, 0.3812, 0.0424], ["As", 0.8787, 0.13, 0.0392], ["As", 0.6184, 0.875, 0.0371], ["As", 0.8682, 0.6354, 0.0451], ["Al", 0.0281, 0.2408, 0.998], ["Ga", 0.2202, 0.0157, 0.0019], ["Al", 0.9796, 0.7743, 0.0018], ["Ga", 0.2622, 0.4925, 0.0101], ["Al", 0.4837, 0.2762, 0.0009], ["Ga", 0.7768, 0.9724, 0.9975], ["Al", 0.5105, 0.7349, 0.9864], ["Ga", 0.7215, 0.542, 0.0012], ["O", 0.198, 0.238, 0.7882], ["Ti", 0.8922, 0.4227, 0.9202], ["O", 0.4078, 0.51, 0.4806], ["Ti", 0.2646, 0.1844, 0.7427], ["O", 0.5595, 0.5473, 0.5419], ["O", 0.3511, 0.7693, 0.477], ["O", 0.87, 0.7185, 0.69], ["O", 0.5922, 0.2812, 0.8593], ["O", 0.213, 0.5393, 0.5264], ["O", 0.9183, 0.7877, 0.7847], ["O", 0.4762, 0.9177, 0.8305], ["Ti", 0.7064, 0.4109, 0.8338], ["Ti", 0.6812, 0.6249, 0.516], ["O", 0.3151, 0.2496, 0.6278], ["O", 0.7695, 0.9988, 0.7187], ["O", 0.7543, 0.0806, 0.8722], ["O", 0.7973, 0.4498, 0.8743], ["O", 0.833, 0.8252, 0.5481], ["O", 0.7585, 0.7746, 0.6222], ["O", 0.9937, 0.4963, 0.4888], ["Si", 0.6571, 0.4507, 0.6664], ["Ti", 0.5176, 0.8686, 0.7807], ["Ti", 0.2731, 0.8997, 0.5841], ["Ti", 0.2213, 0.2879, 0.8408], ["O", 0.0045, 0.3021, 0.9459], ["O", 0.3014, 0.6866, 0.6891], ["O", 0.7076, 0.4084, 0.6228], ["O", 0.5729, 0.5085, 0.8337], ["Ti", 0.3597, 0.6279, 0.7372], ["Si", 0.8188, 0.1118, 0.9165], ["O", 0.3671, 0.3736, 0.9914], ["O", 0.554, 0.3535, 0.4736], ["Si", 0.9022, 0.8052, 0.5053], ["O", 0.4895, 0.9749, 0.4819], ["O", 0.2469, 0.1592, 0.5412], ["O", 0.6529, 0.3096, 0.5418], ["Ti", 0.3507, 0.382, 0.9333], ["Ti", 0.6063, 0.2008, 0.9081], ["Ti", 0.7773, 0.3238, 0.7589], ["Ti", 0.5979, 0.9509, 0.6927], ["O", 0.189, 0.575, 0.4489], ["O", 0.7101, 0.1011, 0.5142], ["O", 0.7894, 0.2495, 0.8147], ["O", 0.11, 0.66, 0.8153], ["O", 0.135, 0.1429, 0.9757], ["O", 0.3793, 0.1266, 0.8347], ["O", 0.0208, 0.626, 0.7413], ["Ti", 0.1319, 0.6158, 0.9303], ["Ti", 0.3584, 0.1951, 0.5789], ["Ti", 0.5215, 0.3664, 0.7272], ["O", 0.2373, 0.5021, 0.9511], ["O", 0.2285, 0.778, 0.6165], ["Ti", 0.9473, 0.1252, 0.6084], ["O", 0.8178, 0.4776, 0.9612], ["O", 0.5078, 0.27, 0.946], ["O", 0.8863, 0.871, 0.9791], ["O", 0.2257, 0.0304, 0.7368], ["Si", 0.8836, 0.0886, 0.7097], ["O", 0.9375, 0.3756, 0.5954], ["O", 0.6104, 0.6275, 0.9757], ["Si", 0.9753, 0.6238, 0.6948], ["Ti", 0.5101, 0.4059, 0.5272], ["O", 0.6786, 0.5916, 0.6666], ["O", 0.611, 0.3225, 0.7758], ["O", 0.6352, 0.1473, 0.4383], ["O", 0.9582, 0.0888, 0.9162], ["O", 0.4663, 0.5057, 0.7397], ["O", 0.3284, 0.9372, 0.888], ["O", 0.5885, 0.0682, 0.6533], ["O", 0.7313, 0.0494, 0.9489], ["O", 0.418, 0.8667, 0.5622], ["Ti", 0.4976, 0.2225, 0.8095], ["O", 0.1504, 0.8737, 0.6828], ["Si", 0.1862, 0.2648, 0.6486], ["O", 0.1126, 0.0851, 0.4788], ["O", 0.6713, 0.9616, 0.5848], ["O", 0.5228, 0.4003, 0.6714], ["O", 0.8986, 0.9684, 0.6055], ["O", 0.4971, 0.8739, 0.6521], ["Si", 0.7475, 0.1148, 0.824], ["O", 0.6407, 0.5875, 0.4585], ["O", 0.4266, 0.7963, 0.9476], ["O", 0.6012, 0.7638, 0.5159], ["Si", 0.7944, 0.882, 0.5916], ["O", 0.0255, 0.7351, 0.5115], ["O", 0.774, 0.2501, 0.9197], ["O", 0.2413, 0.5543, 0.7638], ["O", 0.2605, 0.28, 0.9058], ["O", 0.9921, 0.9992, 0.7259], ["O", 0.8295, 0.0208, 0.8002], ["O", 0.9217, 0.917, 0.476], ["O", 0.7855, 0.5216, 0.5452], ["Si", 0.0436, 0.7246, 0.7771], ["O", 0.6661, 0.8042, 0.6972], ["O", 0.2261, 0.7342, 0.9092], ["O", 0.3926, 0.3571, 0.8273], ["Si", 0.1313, 0.08, 0.5296], ["Ti", 0.6791, 0.2412, 0.4863], ["Si", 0.123, 0.9361, 0.7267], ["Ti", 0.8111, 0.8964, 0.7671], ["O", 0.9326, 0.5017, 0.6741], ["O", 0.2452, 0.3534, 0.474], ["O", 0.0133, 0.5256, 0.9075], ["O", 0.0949, 0.1721, 0.629], ["O", 0.8102, 0.7146, 0.4822], ["O", 0.0988, 0.2058, 0.8638], ["O", 0.4259, 0.7463, 0.7644], ["O", 0.6109, 0.1059, 0.807], ["Ti", 0.6758, 0.1245, 0.5658], ["Ti", 0.4615, 0.8391, 0.5081], ["O", 0.5185, 0.073, 0.8944], ["O", 0.1665, 0.4369, 0.8336], ["O", 0.0269, 0.5854, 0.5835], ["O", 0.8021, 0.2988, 0.4622], ["O", 0.4302, 0.4692, 0.897], ["Ti", 0.5073, 0.9822, 0.6146], ["Ti", 0.089, 0.1852, 0.9191], ["O", 0.6747, 0.8352, 0.7821], ["O", 0.4229, 0.2381, 0.7496], ["O", 0.2306, 0.9256, 0.957], ["O", 0.8007, 0.4539, 0.7876], ["O", 0.0681, 0.6799, 0.9731], ["O", 0.1501, 0.4001, 0.6382], ["Si", 0.306, 0.8449, 0.9267], ["Si", 0.741, 0.7197, 0.6682], ["Ti", 0.0574, 0.5858, 0.5297], ["O", 0.3982, 0.3391, 0.5552], ["O", 0.2041, 0.2525, 0.6981], ["Si", 0.4246, 0.0117, 0.8633], ["O", 0.3417, 0.5837, 0.834], ["Si", 0.2661, 0.4914, 0.4839], ["O", 0.129, 0.8291, 0.7597], ["Si", 0.1956, 0.749, 0.6636], ["Ti", 0.0204, 0.4805, 0.6258], ["O", 0.8037, 0.2004, 0.5871], ["O", 0.8915, 0.1257, 0.663], ["Si", 0.4387, 0.4841, 0.8476], ["O", 0.0152, 0.1168, 0.5542], ["Si", 0.2127, 0.5591, 0.8128], ["O", 0.1723, 0.9458, 0.544], ["O", 0.5134, 0.1315, 0.5748], ["O", 0.8736, 0.2088, 0.7367], ["Ti", 0.7864, 0.3857, 0.5767], ["O", 0.5067, 0.9708, 0.7373], ["O", 0.3394, 0.0257, 0.6093], ["O", 0.0844, 0.6556, 0.6633], ["O", 0.702, 0.3871, 0.7094]]}, "structure_after_r2scan": {"lattice_angstrom": [[11.347, 0.0, 0.0], [0.0, 11.347, 0.0], [0.0, 0.0, 32.598]], "sites_fractional": [["Al", 0.0134, 0.9952, 0.4507], ["Ga", 0.2434, 0.2622, 0.4296], ["Al", 0.0352, 0.514, 0.4395], ["Ga", 0.2662, 0.7257, 0.433], ["Al", 0.5334, 0.0264, 0.4369], ["Ga", 0.7544, 0.2396, 0.4124], ["Al", 0.5197, 0.4884, 0.444], ["Ga", 0.7351, 0.707, 0.4335], ["As", 0.1121, 0.3739, 0.3882], ["As", 0.3751, 0.1242, 0.3953], ["As", 0.1292, 0.8688, 0.3997], ["As", 0.395, 0.6096, 0.3906], ["As", 0.6237, 0.3837, 0.3853], ["As", 0.8981, 0.1026, 0.3919], ["As", 0.6271, 0.8665, 0.3959], ["As", 0.8881, 0.6164, 0.3933], ["Al", 0.9958, 0.2427, 0.3462], ["Ga", 0.2468, 0.9962, 0.3509], ["Al", 0.0035, 0.7539, 0.3502], ["Ga", 0.253, 0.5004, 0.3477], ["Al", 0.4967, 0.2501, 0.3475], ["Ga", 0.7521, 0.9921, 0.3494], ["Al", 0.502, 0.7497, 0.3482], ["Ga", 0.7559, 0.5041, 0.3461], ["As", 0.1246, 0.125, 0.3046], ["As", 0.3754, 0.375, 0.3046], ["As", 0.1246, 0.625, 0.3046], ["As", 0.3754, 0.875, 0.3046], ["As", 0.6246, 0.125, 0.3046], ["As", 0.8754, 0.375, 0.3046], ["As", 0.6246, 0.625, 0.3046], ["As", 0.8754, 0.875, 0.3046], ["Al", 0.0, 0.0, 0.2611], ["Ga", 0.25, 0.25, 0.2611], ["Al", 0.0, 0.5, 0.2611], ["Ga", 0.25, 0.75, 0.2611], ["Al", 0.5, 0.0, 0.2611], ["Ga", 0.75, 0.25, 0.2611], ["Al", 0.5, 0.5, 0.2611], ["Ga", 0.75, 0.75, 0.2611], ["As", 0.1246, 0.375, 0.2176], ["As", 0.3754, 0.125, 0.2176], ["As", 0.1246, 0.875, 0.2176], ["As", 0.3754, 0.625, 0.2176], ["As", 0.6246, 0.375, 0.2176], ["As", 0.8754, 0.125, 0.2176], ["As", 0.6246, 0.875, 0.2176], ["As", 0.8754, 0.625, 0.2176], ["Al", 0.0, 0.25, 0.174], ["Ga", 0.25, 0.0, 0.174], ["Al", 0.0, 0.75, 0.174], ["Ga", 0.25, 0.5, 0.174], ["Al", 0.5, 0.25, 0.174], ["Ga", 0.75, 0.0, 0.174], ["Al", 0.5, 0.75, 0.174], ["Ga", 0.75, 0.5, 0.174], ["As", 0.1246, 0.125, 0.1305], ["As", 0.3754, 0.375, 0.1305], ["As", 0.1246, 0.625, 0.1305], ["As", 0.3754, 0.875, 0.1305], ["As", 0.6246, 0.125, 0.1305], ["As", 0.8754, 0.375, 0.1305], ["As", 0.6246, 0.625, 0.1305], ["As", 0.8754, 0.875, 0.1305], ["Al", 0.9904, 0.0101, 0.0879], ["Ga", 0.2498, 0.2495, 0.0867], ["Al", 0.9895, 0.5074, 0.0879], ["Ga", 0.2467, 0.756, 0.0876], ["Al", 0.4999, 0.9997, 0.0845], ["Ga", 0.7489, 0.2524, 0.0853], ["Al", 0.4963, 0.5046, 0.0859], ["Ga", 0.7403, 0.7585, 0.0865], ["As", 0.1132, 0.3783, 0.0462], ["As", 0.3725, 0.1242, 0.0403], ["As", 0.1152, 0.8833, 0.0491], ["As", 0.3762, 0.6419, 0.0427], ["As", 0.6238, 0.3804, 0.0422], ["As", 0.8723, 0.1304, 0.039], ["As", 0.6165, 0.875, 0.0381], ["As", 0.8665, 0.6337, 0.0462], ["Al", 0.0195, 0.2434, 0.9987], ["Ga", 0.2127, 0.0202, 0.0031], ["Al", 0.9825, 0.7721, 0.0051], ["Ga", 0.2559, 0.4957, 0.011], ["Al", 0.4763, 0.2789, 0.0016], ["Ga", 0.7759, 0.9671, 0.998], ["Al", 0.5062, 0.7377, 0.9885], ["Ga", 0.7175, 0.5427, 0.0026], ["O", 0.1878, 0.2376, 0.7896], ["Ti", 0.8894, 0.4304, 0.9203], ["O", 0.4021, 0.5114, 0.4827], ["Ti", 0.2512, 0.185, 0.7436], ["O", 0.5544, 0.5399, 0.545], ["O", 0.3414, 0.7691, 0.4806], ["O", 0.8732, 0.7146, 0.6894], ["O", 0.5783, 0.2835, 0.859], ["O", 0.2076, 0.536, 0.5282], ["O", 0.8967, 0.7824, 0.7814], ["O", 0.4582, 0.9176, 0.8314], ["Ti", 0.6925, 0.4089, 0.8347], ["Ti", 0.6729, 0.621, 0.5171], ["O", 0.3101, 0.2406, 0.6327], ["O", 0.7545, 0.0136, 0.7164], ["O", 0.754, 0.0686, 0.8691], ["O", 0.7841, 0.4412, 0.8761], ["O", 0.8269, 0.8291, 0.5524], ["O", 0.7499, 0.7858, 0.6276], ["O", 0.9887, 0.4951, 0.4897], ["Si", 0.648, 0.4597, 0.6681], ["Ti", 0.5042, 0.8664, 0.7825], ["Ti", 0.2634, 0.8974, 0.5857], ["Ti", 0.207, 0.2927, 0.8418], ["O", 0.9935, 0.3056, 0.9466], ["O", 0.2985, 0.6907, 0.6908], ["O", 0.7008, 0.4189, 0.6247], ["O", 0.5609, 0.5088, 0.8346], ["Ti", 0.3525, 0.6251, 0.7382], ["Si", 0.8053, 0.0984, 0.915], ["O", 0.3604, 0.3768, 0.9924], ["O", 0.5453, 0.3539, 0.4751], ["Si", 0.8945, 0.8048, 0.5092], ["O", 0.4871, 0.9728, 0.4834], ["O", 0.2352, 0.1548, 0.5457], ["O", 0.6363, 0.3045, 0.5441], ["Ti", 0.3417, 0.3819, 0.9339], ["Ti", 0.592, 0.2049, 0.9077], ["Ti", 0.7665, 0.324, 0.7598], ["Ti", 0.596, 0.958, 0.6945], ["O", 0.1833, 0.5757, 0.4509], ["O", 0.6993, 0.0978, 0.5156], ["O", 0.7748, 0.2441, 0.8144], ["O", 0.0967, 0.6655, 0.8151], ["O", 0.1261, 0.1463, 0.9762], ["O", 0.3685, 0.1291, 0.8372], ["O", 0.0127, 0.6201, 0.7423], ["Ti", 0.1281, 0.6198, 0.932], ["Ti", 0.3484, 0.1963, 0.5815], ["Ti", 0.5103, 0.365, 0.7271], ["O", 0.2291, 0.502, 0.9516], ["O", 0.2253, 0.7711, 0.6172], ["Ti", 0.9357, 0.1357, 0.6095], ["O", 0.8135, 0.4765, 0.9622], ["O", 0.4941, 0.2711, 0.9465], ["O", 0.8889, 0.8671, 0.9823], ["O", 0.2113, 0.031, 0.7373], ["Si", 0.8734, 0.0975, 0.7094], ["O", 0.9248, 0.3554, 0.598], ["O", 0.6066, 0.6302, 0.9783], ["Si", 0.9741, 0.6165, 0.6949], ["Ti", 0.4952, 0.4064, 0.528], ["O", 0.6697, 0.601, 0.6718], ["O", 0.5994, 0.3208, 0.776], ["O", 0.63, 0.1461, 0.4399], ["O", 0.9474, 0.0901, 0.9173], ["O", 0.4566, 0.5004, 0.744], ["O", 0.3202, 0.9444, 0.8918], ["O", 0.5615, 0.0748, 0.6574], ["O", 0.7282, 0.0273, 0.9478], ["O", 0.4095, 0.8713, 0.5636], ["Ti", 0.4832, 0.2228, 0.8093], ["O", 0.1421, 0.871, 0.6828], ["Si", 0.1781, 0.2617, 0.6503], ["O", 0.1034, 0.0794, 0.4824], ["O", 0.6614, 0.9651, 0.5886], ["O", 0.5122, 0.4127, 0.6725], ["O", 0.8875, 0.9774, 0.6099], ["O", 0.5178, 0.8647, 0.6542], ["Si", 0.736, 0.1068, 0.8217], ["O", 0.6345, 0.5871, 0.4609], ["O", 0.4196, 0.8016, 0.9507], ["O", 0.591, 0.7571, 0.5202], ["Si", 0.786, 0.8888, 0.5951], ["O", 0.0169, 0.7337, 0.5165], ["O", 0.7524, 0.2344, 0.9205], ["O", 0.2321, 0.5561, 0.7648], ["O", 0.2497, 0.2812, 0.9062], ["O", 0.9804, 0.0035, 0.7221], ["O", 0.8079, 0.0127, 0.7942], ["O", 0.915, 0.9144, 0.4792], ["O", 0.7775, 0.5122, 0.5466], ["Si", 0.0271, 0.7253, 0.7761], ["O", 0.6837, 0.8114, 0.7077], ["O", 0.2215, 0.7373, 0.9111], ["O", 0.3786, 0.359, 0.8283], ["Si", 0.1177, 0.0792, 0.5325], ["Ti", 0.6681, 0.2391, 0.4872], ["Si", 0.1085, 0.9379, 0.7252], ["Ti", 0.7835, 0.8827, 0.7622], ["O", 0.9295, 0.4941, 0.6752], ["O", 0.2426, 0.3526, 0.4753], ["O", 0.0041, 0.5368, 0.9086], ["O", 0.0876, 0.1678, 0.6315], ["O", 0.802, 0.7136, 0.4866], ["O", 0.0817, 0.2155, 0.8647], ["O", 0.4149, 0.7408, 0.7675], ["O", 0.5952, 0.105, 0.8085], ["Ti", 0.6594, 0.1249, 0.5661], ["Ti", 0.4548, 0.8387, 0.5097], ["O", 0.5154, 0.0695, 0.8948], ["O", 0.1522, 0.4418, 0.8344], ["O", 0.0124, 0.5723, 0.5843], ["O", 0.7946, 0.2966, 0.4662], ["O", 0.4203, 0.4715, 0.898], ["Ti", 0.496, 0.9789, 0.6177], ["Ti", 0.0758, 0.1867, 0.9195], ["O", 0.6578, 0.8284, 0.7885], ["O", 0.4107, 0.2363, 0.7509], ["O", 0.219, 0.9228, 0.96], ["O", 0.7905, 0.4516, 0.7897], ["O", 0.0733, 0.6754, 0.9776], ["O", 0.1444, 0.3959, 0.6375], ["Si", 0.2994, 0.8485, 0.9293], ["Si", 0.7394, 0.726, 0.6728], ["Ti", 0.0516, 0.5817, 0.5306], ["O", 0.3881, 0.3386, 0.5592], ["O", 0.1886, 0.2582, 0.7004], ["Si", 0.4149, 0.014, 0.8648], ["O", 0.3274, 0.586, 0.836], ["Si", 0.2599, 0.4916, 0.4848], ["O", 0.1079, 0.834, 0.7597], ["Si", 0.1908, 0.7465, 0.6643], ["Ti", 0.0079, 0.466, 0.6254], ["O", 0.7833, 0.1981, 0.5895], ["O", 0.8795, 0.1462, 0.6639], ["Si", 0.4259, 0.4857, 0.8482], ["O", 0.002, 0.1245, 0.556], ["Si", 0.1995, 0.5637, 0.8135], ["O", 0.153, 0.946, 0.5493], ["O", 0.4962, 0.1238, 0.577], ["O", 0.8684, 0.2131, 0.739], ["Ti", 0.7717, 0.3796, 0.5777], ["O", 0.5014, 0.9678, 0.7386], ["O", 0.3297, 0.0119, 0.6166], ["O", 0.0851, 0.6491, 0.6652], ["O", 0.6898, 0.3894, 0.7103]]}, "definitions": "The barrier for holes is the channel's valence edge less the insulator's, and that for electrons is the insulator's conduction edge less the channel's. By our own rule, the glass's valence edge passes over one filled level for every 20 anions, which in oxides usually puts it 0.2 to 0.7 eV under the highest, and with nitrogen can put it further. Its conduction edge passes over up to as many empty levels that are spread over fewer than ten atoms.", "run_times": ["r²SCAN and HSE06 on the channel's crystal in our DFT code (8 atoms): 41 s on 16 vCPUs (AMD EPYC).", "melt, quench and vibrations of the glass with PET-MAD, 6 runs (105 atoms): 3,016 to 3,149 s each on 4 vCPUs (AMD EPYC).", "r²SCAN relaxation of the glass in our DFT code, 6 runs (105 atoms): 225 to 812 s each on 16 vCPUs (AMD EPYC, Intel Xeon).", "levels of the glass in our DFT code, once with HSE06 and twice with dielectric-dependent PBE0, 6 runs (105 atoms): 251 to 456 s each on 16 vCPUs (AMD EPYC, Intel Xeon).", "melt and quench of the insulator on the channel with PET-MAD, 10 runs (235 atoms): 505 to 1,388 s each on 16 vCPUs (AMD EPYC, Intel Xeon).", "r²SCAN relaxation of the stack in our DFT code, 10 runs (235 atoms): 285 to 1,510 s each on 16 vCPUs (AMD EPYC, Intel Xeon)."]}